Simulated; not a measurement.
{"formula": "CrMnIr6", "space_group": "P-6m2", "property": "electric field gradients and quadrupole couplings", "method": {"name": "r²SCAN", "program": "dft", "known_error": "These runs use the DFT code's usual PAW data, as the ground state did."}, "notes": ["The gradients are for atoms at rest. Vzz is the tensor's principal value of largest size. A coupling is the size of eQVzz/h, for the isotope's tabulated quadrupole moment Q (Stone, IAEA, INDC(NDS)-0833, 2021). A site's number counts its element's sites in the structure's order.", "Spin–orbit coupling is left out, which can move the gradients at and beside Ir. In our tests it moved some heavy elements' by next to nothing, and Bi's in Bi₂Se₃ by over half.", "The remaining notes are on the crystal's structure and ground state.", "r²SCAN puts the magnetic metals Cr, Fe and Co too low in energy beside many of their compounds, so one that has been made can seem unstable, most of all where that element is among its competing phases.", "r²SCAN can give a metal moments that are too large, or that the real one lacks, and can choose the wrong order."], "caution": "Some of these results are doubtful; see the notes after them.", "values": {"sites": {"Cr": {"Vzz_1e21_V_per_m2": -0.52, "asymmetry": 0.24, "isotope": "53Cr", "quadrupole_coupling_size_MHz": 1.88, "highest_NQR_line_MHz": 0.951}, "Mn": {"Vzz_1e21_V_per_m2": 1.08, "asymmetry": 0.42, "isotope": "55Mn", "quadrupole_coupling_size_MHz": 8.65, "highest_NQR_line_MHz": 2.51}, "Ir1": {"Vzz_1e21_V_per_m2": 2.55, "asymmetry": 0.12, "isotope": "191Ir", "quadrupole_coupling_size_MHz": 50.4, "highest_NQR_line_MHz": 25.2}, "Ir2": {"Vzz_1e21_V_per_m2": 2.65, "asymmetry": 0.46, "Vzz_axis": "at right angles to c", "isotope": "191Ir", "quadrupole_coupling_size_MHz": 52.2, "highest_NQR_line_MHz": 27.0}}}, "structure": {"cell": {"a": 5.429, "c": 4.32}, "sites": [["Cr", "1a", 0, 0, 0], ["Mn", "1d", "1/3", "2/3", 0.5], ["Ir", "3j", 0.4987, 0.5013, 0], ["Ir", "3k", 0.8352, 0.1648, 0.5]], "relaxed_in": "r²SCAN", "starting_structure": "a calculated one from the Open Quantum Materials Database"}, "ground_state": {"method": "r²SCAN", "program": "dft", "energy_above_hull_meV_per_atom": 46, "magnetic_order": "ferrimagnetic"}, "notes_on_the_results": {"notes": ["At Ir1, a coarser mesh of k-points changes the gradient by 22%.", "At Ir2, a coarser mesh of k-points changes the gradient by 6%.", "By Löwdin's projections in the DFT code, Ir1's d orbitals hold 7.91 electrons, and dxy + dx²−y² − (dxz + dyz)/2 − dz² is +0.01, with z along the axis of Vzz; Ir2's d orbitals hold 7.89 electrons, and dxy + dx²−y² − (dxz + dyz)/2 − dz² is −0.08, with z along the axis of Vzz. These counts move charge from anions to cations, so they compare only between sites with like neighbours, and to about 0.03 electron. A positive imbalance makes Vzz more positive, but uneven p orbitals, which aren't counted, often outweigh it.", "The gradient at Ir1 and Ir2 is less sure than the known error says.", "At Cr and Mn, a coarser mesh of k-points may change the gradient by up to a quarter, or by 0.04 × 10²¹ V/m² where it is small.", "The gradients are those of the magnetic state, whose order, uneven filling of the orbitals or slight distortion can give a site a gradient or an asymmetry that the structure's symmetry forbids. Where it makes a site's atoms differ, the largest is given. Vzz runs from −1.46 to +2.55 at Ir1, from +1.37 to +2.65 at Ir2, from −0.52 to −0.37 at Cr and from −1.01 to +1.08 at Mn. An NQR line leaves out the hyperfine field of that order, which would split it."]}, "run_times": {"this_property": ["r²SCAN single point with electric field gradients (32 atoms, 240 k-points, spin-polarised): 9.3 min on 16 vCPUs (Intel Xeon).", "r²SCAN single point with electric field gradients on a coarser k-mesh as a check (32 atoms, 128 k-points, spin-polarised): 1.9 min on 16 vCPUs (Intel Xeon).", "r²SCAN single point (32 atoms, 432 k-points, spin-polarised): 39 min on 16 vCPUs (AMD EPYC).", "Together these used 14 vCPU-hours."]}}